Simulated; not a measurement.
{"guest": "Ge", "face": "IrAl(110)", "about": "Ge in place of Ir, from the face inwards. That bears on whether it gathers at the face of a growing film of IrAl, or is buried in it. The face was cut from the crystal with a = 3.01 Å, with Al and Ir outermost.", "method": "Plane-wave PAW DFT in VASP 6.6.1, with its usual datasets at 450 eV. rev-vdW-DF2 made the structures, from the proposals of the learned potential PET-MAD. RPBE, BEEF-vdW and r²SCAN+rVV10 are single points on those, with all lengths scaled to each one's own lattice. The face is an ideal one, in a small cell with no other defect, and energies are electronic unless they say otherwise. The slab is Al24Ir24, 10.8 Å thick with its lowest 16 atoms held, in a cell of 0.51 nm² by 24.1 Å. Its k-mesh is 3×3 for structures and 5×5 for energies, which are extrapolated from a Gaussian smearing of 0.2 eV, and have a dipole correction. The slab's runs have no spin, and each state was tested for a magnet from one start in rev-vdW-DF2. Against rev-vdW-DF2's, lengths are +0.8% in RPBE, +0.5% in BEEF-vdW, -0.5% in r²SCAN+rVV10. The guest is counted from solid Ge, and the atom that it replaces from solid Ir, which needn't be in equilibrium with this compound.", "search": "One Ir atom was replaced in each of 3 of its planes. At each site, PET-MAD relaxed 32 starts up to 1.5 Å off the site, and DFT the lowest one or two that stayed within 2.4 Å of it and left the other atoms on theirs. Any structure in which whole planes of the film had slid was set aside, even if lower, since these values are for the unfaulted film. The guest may be lower between the atoms, on top of the face, or where a neighbour has filled the site, none of which is sought here, and nor is any barrier.", "known_errors": ["Our check against measurements, mostly quoted ones, had only lone atoms in pure metals, with no halogen and only two on a lattice site. It added the interstitials' zero-point energies. For the deepest H's energy against the enthalpy of solution in the bulk, in 14 cases (H), rev-vdW-DF2 was off by a mean 0.11 eV (24% of their mean size), and by 21% in the changes between them, which met our mark. The first figure is 42% in RPBE, 52% in BEEF-vdW and 23% in r²SCAN+rVV10. For the face's state against the deepest, beside the enthalpy of segregation, in 15 cases (C, S, Si and H), rev-vdW-DF2 was off by a mean 0.29 eV (23% of their mean size), and by 56% in the changes between them, which missed our mark. The first figure is 25% in RPBE, 25% in BEEF-vdW and 30% in r²SCAN+rVV10. Those on a lattice site were off by 0.70 eV (50%) and 0.75 eV (79%), against measurements that we had marked beforehand as weak.", "In random samples, the differences between a case's states and tops moved by a mean 0.01 eV (1% of their mean size) and at most 0.10 eV, in 174 cases, with two more k-points each way in rev-vdW-DF2. Lone atoms' formation energies then moved by a mean 0.01 eV (1% of their mean size) and at most 0.14 eV, in 171 cases. The Bader charges' grid wasn't tested.", "Our DFT code, a second code with its own datasets, differed on the energies between states and tops by a mean 0.02 eV (1% of their mean size) and at most 0.14 eV, in 122 cases, and in r²SCAN+rVV10 by a mean 0.02 eV (1% of their mean size) and at most 0.15 eV, in 122 cases. It didn't repeat the formation energies.", "On lattice sites, a larger slab moved those differences in rev-vdW-DF2 by a mean 0.11 eV (13% of their mean size) and at most 0.53 eV, in 18 cases, and the formation energies by a mean 0.09 eV (5% of their mean size) and at most 0.59 eV, in 20 cases.", "Between the atoms, a larger slab moved those differences in rev-vdW-DF2 by a mean 0.08 eV (4% of their mean size) and at most 0.37 eV, in 9 cases, and the formation energies by a mean 0.05 eV (4% of their mean size) and at most 0.20 eV, in 9 cases.", "With three times the starts, on the same potential, 1 of 119 states and 1 of 15 tops were new or over 0.05 eV lower."], "sites": [{"site_under_the_outermost_atoms_Å": 0.3, "the_guest_lies": "in the site", "formation_energy_eV": {"rev-vdW-DF2": 0.85, "RPBE": 0.96, "BEEF-vdW": 1.06, "r²SCAN+rVV10": 1.07, "range": "0.22 eV, 22% of their mean size", "signs": "agree"}, "energy_over_that_at_4.4_Å_eV": {"rev-vdW-DF2": -2.41, "RPBE": -2.27, "BEEF-vdW": -2.3, "r²SCAN+rVV10": -2.58, "range": "0.31 eV, 13% of their mean size", "signs": "agree"}, "in_rev-vdW-DF2": {"move_off_the_site_Å": 0.35, "height_over_the_clean_face's_outermost_atoms_Å": 0.1, "nearest_neighbours_Å": {"Ir": [2.51, 2.51], "Al": [2.88, 2.88, 2.94, 2.94, 2.94, 2.94]}, "bader_charge_e": 0.1, "largest_move_of_a_film_atom_Å": 0.52, "it_and_its_neighbours_Å": "Ge 0.00 0.00 0.10; Ir 2.03 -1.44 -0.20; Ir -2.03 1.44 -0.20; Al 1.21 -0.85 -2.38; Al -1.21 0.85 -2.38; Al 2.76 1.03 0.04; Al -0.05 -2.94 0.04; Al 0.05 2.94 0.04; Al -2.76 -1.03 0.04"}}, {"site_under_the_outermost_atoms_Å": 2.3, "the_guest_lies": "in the site", "formation_energy_eV": {"rev-vdW-DF2": 2.32, "RPBE": 2.38, "BEEF-vdW": 2.5, "r²SCAN+rVV10": 2.66, "range": "0.34 eV, 14% of their mean size", "signs": "agree"}, "energy_over_that_at_4.4_Å_eV": {"rev-vdW-DF2": -0.94, "RPBE": -0.86, "BEEF-vdW": -0.86, "r²SCAN+rVV10": -0.99, "range": "0.13 eV, 14% of their mean size", "signs": "agree"}, "in_rev-vdW-DF2": {"move_off_the_site_Å": 0.51, "height_over_the_clean_face's_outermost_atoms_Å": -1.83, "nearest_neighbours_Å": {"Ir": [2.59, 2.6, 2.99, 2.99], "Al": [2.7, 2.7, 2.7, 2.7, 2.75, 2.75, 2.92, 2.92]}, "bader_charge_e": -0.2, "largest_move_of_a_film_atom_Å": 0.4, "it_and_its_neighbours_Å": "Ge 0.00 0.00 -1.83; Ir 1.18 1.68 -0.24; Ir -1.19 -1.68 -0.24; Al -0.01 -2.66 -2.26; Al -2.51 -0.90 -2.26; Al 2.51 0.90 -2.26; Al 0.01 2.66 -2.26; Al 1.35 -0.96 0.37; Al -1.35 0.96 0.37; Al 1.19 -0.84 -4.36; Al -1.19 0.84 -4.36; Ir 2.40 -1.70 -2.33; Ir -2.41 1.70 -2.33"}}, {"site_under_the_outermost_atoms_Å": 4.4, "the_guest_lies": "in the site", "formation_energy_eV": {"rev-vdW-DF2": 3.26, "RPBE": 3.23, "BEEF-vdW": 3.36, "r²SCAN+rVV10": 3.65, "range": "0.42 eV, 12% of their mean size", "signs": "agree"}, "in_rev-vdW-DF2": {"move_off_the_site_Å": 0.19, "height_over_the_clean_face's_outermost_atoms_Å": -4.24, "nearest_neighbours_Å": {"Al": [2.66, 2.66, 2.67, 2.67, 2.67, 2.67, 2.75, 2.75], "Ir": [2.83, 2.83, 2.95, 2.95, 3.13, 3.13]}, "bader_charge_e": -0.5, "largest_move_of_a_film_atom_Å": 0.17, "it_and_its_neighbours_Å": "Ge 0.00 0.00 -4.24; Al -1.28 0.91 -2.09; Al 1.28 -0.90 -2.09; Al 2.51 0.91 -4.38; Al -0.02 -2.67 -4.38; Al 0.02 2.67 -4.38; Al -2.51 -0.91 -4.38; Al 1.22 -0.86 -6.55; Al -1.22 0.86 -6.55; Ir -1.21 -1.71 -2.34; Ir 1.21 1.71 -2.34; Ir 2.40 -1.70 -4.40; Ir -2.41 1.70 -4.40; Ir 1.23 1.75 -6.52; Ir -1.24 -1.75 -6.52"}}], "run_times": ["rev-vdW-DF2 single points on a crystal at several volumes in VASP, 3 runs (1 to 2 atoms): 359 to 756 s each on 16 vCPUs (AMD EPYC).", "RPBE single points on a crystal at several volumes in VASP, 3 runs (1 to 2 atoms): 24 to 40 s each on 16 vCPUs (AMD EPYC).", "BEEF-vdW single points on a crystal at several volumes in VASP, 3 runs (1 to 2 atoms): 226 to 438 s each on 16 vCPUs (AMD EPYC, Intel Xeon).", "r²SCAN+rVV10 single points on a crystal at several volumes in VASP, 3 runs (1 to 2 atoms): 80 to 207 s each on 16 vCPUs (AMD EPYC).", "a search with the learned potential PET-MAD, 4 runs (48 atoms): 39 to 75 s each on 16 vCPUs (AMD EPYC).", "rev-vdW-DF2 relaxation of a slab in VASP, with the learned potential PET-MAD choosing the steps, 5 runs (48 atoms): 342 to 588 s each on 16 vCPUs (AMD EPYC).", "rev-vdW-DF2 single point on a slab in VASP, with Bader's charges by critic2, 4 runs (48 atoms): 245 to 415 s each on 16 vCPUs (AMD EPYC, Intel Xeon).", "RPBE, BEEF-vdW and r²SCAN+rVV10 single points on a slab in VASP, 4 runs (48 atoms): 1,396 to 1,854 s each on 16 vCPUs (AMD EPYC, Intel Xeon).", "rev-vdW-DF2 test for spin in VASP, 4 runs (48 atoms): 693 to 2,863 s each on 16 vCPUs (AMD EPYC)."]}